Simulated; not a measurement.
{"formula": "MgCoMn3O8", "space_group": "C2/m", "property": "refractive index and optical absorption", "method": {"name": "r²SCAN+U by independent particles, moved to HSE06's gap, without excitons, local fields, phonons or spin–orbit coupling", "program": "dft", "known_error": "We have no test on magnets, and in our tests on 54 other crystals with direct gaps over 1.2 eV, it missed the refractive index measured below the gap by 3% on average."}, "notes": ["Those differ slightly, which adds to the error of any difference between the runs, and can by itself fail a check.", "HSE06 can hold up moments and open a false gap in a compound that is really a metal, as many with one d electron or a mixed valence are.", "The onsets share the error of HSE06's gap. In our tests on 44 magnetic insulators of 3d metals, HSE06 missed the measured gap, mostly an edge of absorption, by 0.7 eV on average, and was usually too wide.", "Coordinates of k are in the reciprocal axes of the conventional cell.", "The remaining notes are on the crystal's structure and ground state.", "In our tests on oxides, the gap in r²SCAN with a U missed measured ones by 0.5 eV on average, and was about as often too wide as too narrow.", "r²SCAN+U can choose the wrong magnetic order, or give one to a crystal that really has none."], "caution": "Some of these results are doubtful; see the notes after them.", "structure": {"cell": {"a": 10.136, "b": 5.748, "c": 5.691, "beta": 122.15}, "sites": [["Mg", "2a", 0, 0, 0], ["Co", "2b", 0, 0.5, 0], ["Mn", "2d", 0, 0.5, 0.5], ["Mn", "4e", 0.25, 0.25, 0], ["O", "4i", 0.2351, 0, 0.2021], ["O", "4i", 0.2796, 0, 0.807], ["O", "8j", 0.0293, 0.2644, 0.772]], "relaxed_in": "r²SCAN+U (U = 2.3 eV on Co and 1.7 eV on Mn)", "starting_structure": "a calculated one from the Materials Project"}, "values": {"refractive_index_at_long_wavelengths": 2.12, "electronic_permittivity": 4.49, "refractive_index_at_589_nm": 2.18, "refractive_index_at_589_nm_by_polarisation": {"nearly perpendicular to the ab plane": 2.06, "along b": 2.21, "at 6° from a": 2.27}, "birefringence_at_long_wavelengths": 0.182, "birefringence_at_589_nm": 0.216, "abbe_number": 24, "onset_of_direct_absorption_at_1_per_μm_eV": 3.43, "onset_above_band_gap_eV": 0.62, "onset_of_direct_absorption_at_10_per_μm_eV": 4.18, "direct_absorption_at_589_nm_per_μm": 0, "efficiency_of_an_ideal_solar_cell_0.5_μm_thick_by_direct_absorption_percent": 1.3}, "ground_state": {"method": "r²SCAN+U", "program": "dft", "energy_above_hull_meV_per_atom": 126, "magnetic_order": "ferrimagnetic"}, "notes_on_the_results": {"notes": ["Every transition is moved up by 3.00 eV, which makes the least direct gap 3.27 eV, as in HSE06. The band gap in HSE06 is 2.81 eV, and without phonons nothing is absorbed between the two.", "The transition across r²SCAN+U's least direct gap, at the zone-boundary point k = (1, 0, 0), is forbidden or nearly so: its Kane energy 2|p|²/m is under 0.01 eV. The first transition at that point whose mean Kane energy is 1 eV or more lies 1.83 eV higher.", "Some polarisation reaches 1 per μm at 3.35 eV, and at 4.74 eV all of them do, a spread of 1.38 eV. The first polarisation lies along a and the last at 16° from c, 74° apart.", "Up to 10 eV, the mean ε₂, smoothed, has peaks of 1.0 at 4.2 eV and 6.6 at 7.4 eV.", "Sunlight (AM1.5G) offers 3.0 mA/cm² above the band gap of 2.81 eV, of which a film 500 nm thick on a mirror, with no reflection at its front, absorbs 0.6 by direct transitions. With only the radiative loss of a perfect absorber with that gap, a film's efficiency would be 1.3%. With so indirect a gap a real film also absorbs with a phonon's help, as silicon does, and could be far more efficient. That is as uncertain as the absorption near the edge.", "The shift exceeds the gap that it corrects, so the strength of the absorption near the edge is uncertain. Where that absorption is strong, the index is uncertain too, even at long wavelengths. In a magnet one shift for all transitions is crude, and those within an ion's own shell, which colour many such crystals, are missing.", "HSE06's run for the gap ends with other moments than the ground state's: the net moment per formula unit goes from 8.00 to 10.00 μB.", "In HSE06's run a moment on Co fell from 1.80 to 0.03 μB. In many like cases that we examined, a state that kept its moment lay lower in HSE06, so this gap may be a higher state's, and far off.", "The remaining notes are on the crystal's structure and ground state.", "Another structure of this formula, one from the Materials Project in space group R-3m, lies 69 meV per atom below the crystal."]}, "run_times": {"this_property": ["HSE06 single point with band energies, 2 runs (13 atoms, 48 k-points, bands at 1 k-point, spin-polarised): 29 to 47 s each on 16 vCPUs (AMD EPYC).", "PBEsol+U single point, 6 runs (13 atoms, 16 k-points, spin-polarised): 8 to 10 s each on 4 vCPUs (AMD EPYC), summing to 55 s.", "PBEsol+U search for the lowest filling of the orbitals (13 atoms, 16 k-points, spin-polarised, light settings): 93 s on 4 vCPUs (AMD EPYC).", "HSE06 single point with band energies (13 atoms, 48 k-points, bands at 1 k-point, spin-polarised): 2.3 min on 16 vCPUs (AMD EPYC).", "r²SCAN+U single point with independent-particle optics, 2 runs (13 atoms, 294 k-points, spin-polarised): 51 s (1 k-point for the optics, 36 empty bands) and 4.5 min (54 empty bands) on 16 vCPUs (AMD EPYC).", "Together these used 2.6 vCPU-hours."]}}